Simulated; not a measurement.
{"formula": "Co2ZnGe", "space_group": "Fm-3m", "property": "surface energy and work function", "of": {"face": "(1 1 0)", "termination": "Co2ZnGe, with Co2ZnGe at 2.03 Å beneath it as cut"}, "method": {"name": "r²SCAN on a slab", "program": "dft", "known_error": "In our r²SCAN tests on four faces of Fe and Ni, work functions were 0.25 to 1.0 eV too low, and Fe's mean surface energy matched measurement; other magnets' are untested."}, "notes": ["Those differ slightly, which adds to the error of any difference between the runs, and can by itself fail a check.", "The slab was started in the crystal's magnetic order, and no other was tried at the face.", "The surface stress is rough: in our test on one face of a metal, it went from 0.8 to 1.9 N/m with the mesh and the thickness.", "The moments are sizes, for each element's outermost atoms, however deep those lie. Each is within a sphere whose radius is about 0.4 of its atom's shortest bond, so a change in that bond at the face changes the value by that alone.", "The cut breaks 17.7 Co–Co (2.87 Å), 17.7 Co–Ge (2.46 Å), 17.7 Co–Zn (2.46 Å) and 17.7 Zn–Ge (2.87 Å) bonds per nm², for the two new faces together.", "The slab is bare and stoichiometric. A learned potential (PET-OMat) chose its cut and starting positions, from which r²SCAN relaxed it. A reconstruction may have been missed, and no other thickness was tried.", "The remaining notes are on the crystal's structure and ground state.", "r²SCAN puts the magnetic metals Cr, Fe and Co too low in energy beside many of their compounds, so one that has been made can seem unstable, most of all where that element is among its competing phases.", "r²SCAN can give a metal moments that are too large, or that the real one lacks, and can choose the wrong order."], "caution": "The crystal's structure or ground state is in some doubt; see the notes after the results.", "structure": {"cell": {"a": 5.691}, "sites": [["Co", "8c", 0.25, 0.25, 0.25], ["Zn", "4a", 0, 0, 0], ["Ge", "4b", 0.5, 0.5, 0.5]], "relaxed_in": "r²SCAN", "starting_structure": "a calculated one from the Materials Project", "slab": {"atoms": 24, "thickness_A": 12.2, "surface_cell": {"a": 4.06, "b": 5.58, "gamma": 90.0}}}, "values": {"surface_energy_J_per_m2": 1.49, "work_function_eV": 4.84, "tensile_surface_stress_averaged_over_directions_N_per_m": 3.1, "outer_atoms_move_out_from_slab_middle_A": {"Zn": 0.22, "Ge": 0.02, "Co": -0.04}, "moment_within_spheres_of_topmost_atoms_μB": {"Co": 1.36}, "their_moment_within_spheres_in_the_crystal_μB": {"Co": 0.76}}, "ground_state": {"method": "r²SCAN", "program": "dft", "energy_above_hull_meV_per_atom": 50, "magnetic_order": "antiferromagnetic"}, "notes_on_the_results": {"notes": ["The remaining notes are on the crystal's structure and ground state.", "In its magnetic order, a distortion strains the crystal by up to 2.1%, which is averaged out in the structure that is given."]}, "run_times": {"this_property": ["The learned potential PET-OMat, first guess at the structure, which DFT may not use (8 atoms): 8 s on 4 vCPUs (Intel Xeon).", "The learned potential PET-OMat, screening and relaxations of candidate slabs, 3 runs (at most 96 atoms): from 37 s (1 face) to 86 s (7 faces) on 16 vCPUs (AMD EPYC), summing to 2.9 min.", "r²SCAN relaxation in a fixed cell (24 atoms, 63 k-points, spin-polarised, cell with vacuum, 7 steps): 7.6 min on 16 vCPUs (AMD EPYC).", "r²SCAN relaxation in a fixed cell, 2 runs (32 atoms, 54 k-points, spin-polarised, cell with vacuum): 41 min (5 steps) and 95 min (8 steps) on 32 vCPUs (AMD EPYC).", "r²SCAN single point (24 atoms, 140 k-points, spin-polarised, cell with vacuum): 4.5 min on 16 vCPUs (AMD EPYC).", "r²SCAN single point, 8 runs (spin-polarised): from 20 s (8 atoms, 2,240 k-points) to 7.2 min (64 atoms, 56 k-points, cell with vacuum) on 16 vCPUs (AMD EPYC), summing to 23 min.", "r²SCAN relaxation in a fixed cell, with its SCF unconverged, 2 runs (32 atoms, 54 k-points, spin-polarised, cell with vacuum): 14 to 18 min each on 16 vCPUs (AMD EPYC).", "r²SCAN relaxation in a fixed cell, 2 runs (spin-polarised, cell with vacuum): 2.1 min (32 atoms, 49 k-points, 6 steps) and 5.0 min (64 atoms, 27 k-points, 5 steps) on 16 vCPUs (AMD EPYC).", "Together these used 93 vCPU-hours.", "These runs were for 5 cuts of its faces together."]}}